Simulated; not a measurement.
{"property": "binding energies and charge levels of a defect pair", "host": "bixbyite In₂O₃", "formula": "In2O3", "space_group": "Ia-3", "defect": "C on a site of O next to Sn on a site of In", "symbol": "C_O–Sn_In", "method": "The defects' values and the gaps are calculated by DFT, and not measured. The main ones are the hybrid HSE06's, with PBE0's and r²SCAN's beside them where those were obtained. The program is the DFT code, a plane-wave PAW code, at 420 eV, with one mean-value k-point in each supercell. In every functional the cell is held at r²SCAN's lattice, and the host's sites and the distances between them are r²SCAN's. At each charge r²SCAN relaxed many starts in the small cell (sites, bonds made or broken, spins and random moves), and the best of those in the main cell. HSE06 then relaxed the best few at the charges that might be stable, with further starts where a carrier might settle on one atom. PBE0, whose gap is wider, relaxed HSE06's lowest states again. Charged cells have Kumagai and Oba's correction (Phys. Rev. B 89, 195205), by our own code, with the static permittivity. Band edges are the perfect crystal's in the same functional, a hybrid's from a coarse mesh plus r²SCAN's change to a fine one, and they aren't shifted to the measured gap. As a check of the size, r²SCAN's lowest structures were relaxed again in the large cell. There is no spin–orbit coupling, dispersion term or vibrational energy. Each run's spin is collinear and fixed. Open shells with no net spin were tried only on dangling bonds in a covalent crystal, or where some moments had turned over by themselves. Holes on separate anions were mostly tried only with parallel spins, so their net spin is undecided.", "known_error": "Against 60 measured levels of pairs, most of them in Si and none a deep one in an oxide, this method's HSE06 missed by 0.09 eV on average and by at most 0.42, so close levels or spins may be in the wrong order, and 14 of the 60 came out metastable or at or beyond a band's edge. Against 18 measured binding energies HSE06 missed by 0.21 eV on average and by at most 0.74, nearly always binding too strongly. Other functionals' values weren't checked against measurements. Levels in wide-gap oxides and nitrides are probably less sure, since they move with the share of exact exchange. The large cell moved about 95% of r²SCAN's levels and bindings by 0.09 eV or less, though it tends to move a layered host's further. Searching 61 defects again, with three times the random moves, found a lower state in HSE06 for 5 of them, by 0.2 to 0.5 eV, and at 7 of 183 stable charges.", "definitions": "The two parts are nearest neighbours of their kinds of site, except where an atom has left its site and joins them, and an interstitial lies beside its partner or on an atom beside it. A binding energy is the separate parts' energy less the pair's, so it's positive where they attract. At a fixed charge the parts share it in the cheapest way that their counted states allow, which may leave a hole (h⁺) or an electron (e⁻) to the crystal. At a given Fermi level each has its own stable charge, and electrons come and go at that level. A neutral defect is the lowest of its neutral state and its charged ones with their carriers given to the crystal, at the band's edge or self-trapped. Each charge has the lowest sites, shape and spin that were found for it, so a level may join states on unlike sites. Levels are thermodynamic. Stable charges, structures and unlabelled values are HSE06's. A level at or just beyond an edge is of a localised state, and may lie inside the real gap, above all where HSE06's is too narrow. Another functional's values are for the same charges, from its own valence band, and may lie outside its own gap. They're left out where no such state was obtained in it, or its lowest isn't counted. A state isn't counted if a carrier has over 30% of its weight spread on the far half of the atoms, so shallow, hydrogen-like levels are missing, and such a donor or acceptor shows as charged across the gap. Nor is one in which the host breaks down at an extreme charge, by joining its anions with more holes than the parts bring or by further atoms leaving their sites, though most that have a milder charge's shape do count, as do most pairs with v_O at +2. Such states weren't searched in full. A state's energy is its cell's less the perfect cell's, with its electrons exchanged at the valence band's top and no reservoir for its atoms. Its nearest atoms are in Å from its middle. An atom's moment is the spin in its share of the cell, which can be a neighbour's dangling bond's. A small v is a vacancy.", "notes_with_values_in_HSE06_unless_they_name_another_method": ["Some of these results are doubtful; see the notes after them."], "band_gap_eV": {"HSE06": 2.6, "PBE0": 3.3, "r2SCAN": 1.66}, "binding_energies": {"at_fixed_charge": [{"reaction": "C_O(+6) + Sn_In(+1) → C_O–Sn_In(+7)", "binding_eV": {"HSE06": -2.36, "PBE0": -2.36, "r2SCAN": -2.39, "r2SCAN_in_the_large_cell": -2.23}}, {"reaction": "C_O(+4) + Sn_In(+1) → C_O–Sn_In(+5)", "binding_eV": {"HSE06": -0.76, "PBE0": -0.77, "r2SCAN": -0.92, "r2SCAN_in_the_large_cell": -0.97}}, {"reaction": "C_O(+2) + Sn_In(+1) + e⁻ → C_O–Sn_In(+2)", "binding_eV": {"HSE06": -0.22}}, {"reaction": "C_O(+2) + Sn_In(+1) + 3 e⁻ → C_O–Sn_In(0)", "binding_eV": {"HSE06": 0.34}}], "by_fermi_level_in_HSE06": [{"fermi_level": "the host's own trapped hole's", "reaction": "C_O(+6) + Sn_In(+1) → C_O–Sn_In(+7)", "binding_eV": {"HSE06": -2.36}}, {"fermi_level": "mid-gap", "reaction": "C_O(+6) + Sn_In(+1) + 2 e⁻ → C_O–Sn_In(+5)", "binding_eV": {"HSE06": -0.85}}, {"fermi_level": "the conduction band's bottom", "reaction": "C_O(+2) + Sn_In(+1) + 3 e⁻ → C_O–Sn_In(0)", "binding_eV": {"HSE06": 0.34}}], "between_neutral_defects_in_HSE06": {"binding_eV": {"HSE06": 0.34}, "with_their_carriers_in_the_crystal": ["C_O(+2)", "Sn_In(+1)"]}}, "stable_charges_in_HSE06": [7, 5, 2, 0], "charge_transition_levels": [{"transition": "(+7/+5)", "above_valence_band_eV": {"HSE06": 0.55, "PBE0": 0.92, "r2SCAN": -0.34, "r2SCAN_in_the_large_cell": -0.21}, "below_conduction_band_in_HSE06_eV": 2.06}, {"transition": "(+5/+2)", "above_valence_band_eV": {"HSE06": 2.18, "PBE0": 2.56, "r2SCAN": 1.28, "r2SCAN_in_the_large_cell": 1.29}, "below_conduction_band_in_HSE06_eV": 0.43}, {"transition": "(+2/0)", "above_valence_band_eV": {"HSE06": 2.33, "PBE0": 2.71, "r2SCAN": 1.51, "r2SCAN_in_the_large_cell": 1.55}, "below_conduction_band_in_HSE06_eV": 0.28}], "levels_of_metastable_charges_between": [{"transition": "(+7/+6)", "above_valence_band_eV": {"HSE06": 0.79, "r2SCAN": -0.28}, "below_conduction_band_in_HSE06_eV": 1.81}, {"transition": "(+6/+5)", "above_valence_band_eV": {"HSE06": 0.3, "r2SCAN": -0.41}, "below_conduction_band_in_HSE06_eV": 2.3}, {"transition": "(+5/+4)", "above_valence_band_eV": {"HSE06": 2.58, "r2SCAN": 1.55}, "below_conduction_band_in_HSE06_eV": 0.02}, {"transition": "(+4/+3)", "above_valence_band_eV": {"HSE06": 1.95, "r2SCAN": 1.27}, "below_conduction_band_in_HSE06_eV": 0.65}, {"transition": "(+3/+2)", "above_valence_band_eV": {"HSE06": 2.0, "r2SCAN": 1.02}, "below_conduction_band_in_HSE06_eV": 0.61}, {"transition": "(+2/+1)", "above_valence_band_eV": {"HSE06": 2.34, "PBE0": 2.72, "r2SCAN": 1.64, "r2SCAN_in_the_large_cell": 1.68}, "below_conduction_band_in_HSE06_eV": 0.26}, {"transition": "(+1/0)", "above_valence_band_eV": {"HSE06": 2.31, "PBE0": 2.69, "r2SCAN": 1.38, "r2SCAN_in_the_large_cell": 1.42}, "below_conduction_band_in_HSE06_eV": 0.29}], "levels_at_or_just_beyond_an_edge_in_HSE06": [{"transition": "(0/-1)", "above_valence_band_eV": {"HSE06": 2.67, "PBE0": 3.06, "r2SCAN": 2.06, "r2SCAN_in_the_large_cell": 2.04}, "below_conduction_band_in_HSE06_eV": -0.07, "below_conduction_band_in_PBE0_eV": 0.24}], "parts_alone": {"C_O": {"stable_charges_in_HSE06": [6, 4, 2], "charge_transition_levels": [{"transition": "(+6/+4)", "above_valence_band_eV": {"HSE06": 1.34, "PBE0": 1.72, "r2SCAN": 0.39, "r2SCAN_in_the_large_cell": 0.41}, "below_conduction_band_in_HSE06_eV": 1.26}, {"transition": "(+4/+2)", "above_valence_band_eV": {"HSE06": 2.24, "PBE0": 2.63, "r2SCAN": 1.45}, "below_conduction_band_in_HSE06_eV": 0.36}], "levels_of_metastable_charges_between": [{"transition": "(+6/+5)", "above_valence_band_eV": {"HSE06": 1.45, "PBE0": 1.84, "r2SCAN": 0.59, "r2SCAN_in_the_large_cell": 0.53}, "below_conduction_band_in_HSE06_eV": 1.16}, {"transition": "(+5/+4)", "above_valence_band_eV": {"HSE06": 1.24, "PBE0": 1.6, "r2SCAN": 0.19, "r2SCAN_in_the_large_cell": 0.3}, "below_conduction_band_in_HSE06_eV": 1.36}, {"transition": "(+3/+2)", "above_valence_band_eV": {"HSE06": 1.51, "r2SCAN": 0.74}, "below_conduction_band_in_HSE06_eV": 1.1}], "levels_at_or_just_beyond_an_edge_in_HSE06": [{"transition": "(+2/-1)", "above_valence_band_eV": {"HSE06": 2.73, "PBE0": 3.11, "r2SCAN": 1.87}, "below_conduction_band_in_HSE06_eV": -0.13, "below_conduction_band_in_PBE0_eV": 0.19}]}, "Sn_In": {"stable_charges_in_HSE06": [1], "charge_transition_levels": []}}, "states": [{"method": "HSE06", "charge": 7, "stable_for_fermi_levels_eV": [0.0, 0.55], "net_spin_μB": 0, "structure": "One C lies between the sites, with 4 O at 1.37 to 1.40 Å. One Sn lies on a 6-fold site of In, with 6 O at 2.03 to 2.36 Å. A 4-fold site of O is empty, 2.59 Å from the C and 4.98 Å from the Sn. Those two atoms are 2.78 Å apart. Of the host's other atoms, these have drawn apart: In–O from 2.23 to 2.96 Å, O–In from 2.21 to 3.39 Å and In–O from 2.21 to 3.33 Å.", "energy_eV": {"HSE06": -118.186}, "of_which_Kumagai_Oba_correction_eV": 6.952, "nearest_atoms": ["C -0.37 -0.44 0.34", "Sn -0.48 -0.57 -2.43", "O 0.39 0.38 -0.46", "O -1.11 -1.26 -0.50", "O -1.20 0.33 1.15", "O 0.47 -1.18 1.17", "O -1.73 0.95 -2.88", "O 0.94 0.61 -3.28", "O -1.90 -1.75 -3.29", "O 0.78 -2.09 -2.92", "In 2.56 2.07 3.34", "In -0.57 2.31 0.57", "In 2.35 -0.28 0.58", "O 3.41 0.57 2.09", "In -0.77 -0.86 3.09", "O 0.82 2.80 4.15", "O -1.94 -2.17 1.97", "In -0.56 -3.31 0.71", "In -3.24 -0.97 0.71"], "next_state_found": {"method": "HSE06", "higher_by_eV": {"HSE06": 0.21}, "net_spin_μB": 0, "structure": "One C lies between the sites, with 4 O at 1.36 to 1.42 Å. One Sn lies 0.32 Å from a 6-fold site of In, with 5 O at 1.91 to 2.13 Å. A 4-fold site of O is empty, 2.49 Å from the C and 2.50 Å from the Sn. Those two atoms are 2.66 Å apart. Of the host's other atoms, these have drawn apart: In–O from 2.23 to 3.07 Å, In–O from 2.21 to 3.30 Å and In–O from 2.21 to 3.31 Å."}}, {"method": "HSE06", "charge": 6, "stable_for_fermi_levels_eV": null, "net_spin_μB": 1, "structure": "One C lies between the sites, with 3 O at 1.27 to 1.28 Å. One Sn lies on a 6-fold site of In, with 5 O at 2.02 to 2.41 Å. A 4-fold site of O is empty, 4.92 Å from the C and 2.02 Å from the Sn. Those two atoms are 3.13 Å apart. Of the host's other atoms, these have drawn apart: In–O from 2.21 to 3.43 Å. Its largest moments, in μB, are 0.35 on Sn and 0.11 on O.", "energy_eV": {"HSE06": -117.397}, "of_which_Kumagai_Oba_correction_eV": 4.868}, {"method": "HSE06", "charge": 5, "stable_for_fermi_levels_eV": [0.55, 2.18], "net_spin_μB": 0, "structure": "One C lies between the sites, with 3 O at 1.26 to 1.28 Å and 1 In at 2.60 Å. One Sn lies 0.64 Å from a 6-fold site of In, with 4 O at 2.06 to 2.31 Å. A 4-fold site of O is empty, 4.98 Å from the C and 1.71 Å from the Sn. Those two atoms are 3.55 Å apart. Of the host's other atoms, these have drawn apart: In–O from 2.21 to 3.37 Å.", "energy_eV": {"HSE06": -117.096}, "of_which_Kumagai_Oba_correction_eV": 3.364, "nearest_atoms": ["C -2.60 -0.17 -1.10", "Sn 0.74 -0.37 0.09", "O -1.60 0.40 -1.63", "O -3.22 0.37 -0.12", "O -3.04 -1.27 -1.60", "O 1.41 -1.77 -1.26", "O -0.82 -1.70 0.58", "O 1.30 0.93 -1.58", "In 2.85 -0.63 2.59", "O -0.84 1.01 1.05", "In 2.85 2.10 -0.46", "In 0.57 2.06 2.29", "In -2.22 -0.60 -3.64", "O 1.41 0.62 3.62", "In -2.06 2.31 -0.17", "O 1.39 3.19 0.65", "In -5.06 -1.02 -0.24", "O 3.76 -1.64 0.99", "O -3.63 -2.03 1.03"], "next_state_found": {"method": "HSE06", "higher_by_eV": {"HSE06": 0.57}, "net_spin_μB": 0, "structure": "One Sn lies 0.32 Å from a 6-fold site of In, with 5 O at 1.99 to 2.09 Å. One C lies between the sites, with 2 O at 1.27 to 1.29 Å and 1 In at 2.26 Å. A 4-fold site of O is empty, 2.52 Å from the Sn and 2.20 Å from the C. Those two atoms are 4.61 Å apart. Of the host's other atoms, these have drawn apart: In–O from 2.18 to 2.94 Å and In–O from 2.23 to 3.08 Å."}}, {"method": "HSE06", "charge": 4, "stable_for_fermi_levels_eV": null, "net_spin_μB": 1, "structure": "One Sn lies on a 6-fold site of In, with 5 O at 2.04 to 2.16 Å. One C lies between the sites, with 2 O at 1.27 to 1.29 Å and 1 In at 2.27 Å. A 4-fold site of O is empty, 2.30 Å from the Sn and 2.23 Å from the C. Those two atoms are 4.52 Å apart. Of the host's other atoms, these have drawn apart: In–O from 2.23 to 3.10 Å and In–O from 2.21 to 2.95 Å. Its largest moments, in μB, are 0.28 on Sn and 0.11 on O.", "energy_eV": {"HSE06": -114.511}, "of_which_Kumagai_Oba_correction_eV": 2.318}, {"method": "HSE06", "charge": 3, "stable_for_fermi_levels_eV": null, "net_spin_μB": 0, "structure": "One C lies between the sites, with 2 O at 1.26 to 1.30 Å, 1 Sn at 2.07 Å and 1 In at 2.61 Å. One Sn lies 0.97 Å from a 6-fold site of In, with 2 O at 2.04 to 2.16 Å and 1 C at 2.07 Å. A 4-fold site of O is empty, 3.15 Å from the C and 1.37 Å from the Sn. Those two atoms are 2.07 Å apart.", "energy_eV": {"HSE06": -112.559}, "of_which_Kumagai_Oba_correction_eV": 1.332}, {"method": "HSE06", "charge": 2, "stable_for_fermi_levels_eV": [2.18, 2.33], "net_spin_μB": 1, "structure": "One Sn lies on a 6-fold site of In, with 5 O at 2.07 to 2.21 Å and 1 C at 2.22 Å. One C lies 0.85 Å from a 4-fold site of O, with 1 O at 1.38 Å, 2 In at 2.19 to 2.39 Å and 1 Sn at 2.22 Å. Those two atoms are 2.22 Å apart. Of the host's other atoms, these have drawn apart: In–O from 2.23 to 3.24 Å. Its largest moments, in μB, are 0.52 on C and 0.23 on O.", "energy_eV": {"HSE06": -110.562}, "of_which_Kumagai_Oba_correction_eV": 0.596, "nearest_atoms": ["Sn 0.96 -0.09 0.54", "C -0.96 0.09 -0.54", "O -1.88 -0.94 -0.40", "O 2.13 -1.51 -0.39", "O 0.01 -1.57 1.64", "O 2.48 0.67 1.78", "O 2.03 1.18 -0.88", "In -1.50 -0.24 -2.64", "O -0.18 1.19 1.92", "In -1.60 2.15 0.49", "O -2.99 0.86 1.60"], "next_state_found": {"method": "HSE06", "higher_by_eV": {"HSE06": 0.19}, "net_spin_μB": 1, "structure": "One Sn lies 0.36 Å from a 6-fold site of In, with 5 O at 2.03 to 2.59 Å and 1 C at 2.08 Å. One C lies between the sites, with 1 O at 1.37 Å, 1 Sn at 2.08 Å and 2 In at 2.40 to 2.61 Å. A 4-fold site of O is empty, 2.32 Å from the Sn and 1.09 Å from the C. Those two atoms are 2.08 Å apart. Of the host's other atoms, these have drawn apart: In–O from 2.23 to 3.03 Å. Its largest moments, in μB, are 0.61 on C and 0.15 on O."}}, {"method": "HSE06", "charge": 1, "stable_for_fermi_levels_eV": null, "net_spin_μB": 0, "structure": "One Sn lies on a 6-fold site of In, with 5 O at 2.07 to 2.21 Å and 1 C at 2.21 Å. One C lies 0.84 Å from a 4-fold site of O, with 1 O at 1.52 Å, 2 In at 2.11 to 2.25 Å and 1 Sn at 2.21 Å. Those two atoms are 2.21 Å apart. Of the host's other atoms, these have drawn apart: In–O from 2.23 to 3.13 Å.", "energy_eV": {"HSE06": -108.222}, "of_which_Kumagai_Oba_correction_eV": 0.142}, {"method": "HSE06", "charge": 0, "stable_for_fermi_levels_eV": [2.33, 2.6], "net_spin_μB": 1, "structure": "One C lies on a 4-fold site of O, with 1 Sn at 2.12 Å and 3 In at 2.15 to 2.40 Å. One Sn lies on a 6-fold site of In, with 5 O at 2.09 to 2.16 Å and 1 C at 2.12 Å. Those two atoms are 2.12 Å apart. Its largest moments, in μB, are 0.71 on C.", "energy_eV": {"HSE06": -105.907}, "of_which_Kumagai_Oba_correction_eV": 0, "nearest_atoms": ["C -0.63 0.45 -0.73", "Sn 0.63 -0.45 0.73", "O 1.91 -1.32 2.12", "O 1.59 -1.87 -0.55", "In -2.28 -0.45 -1.77", "O 2.16 0.81 -0.11", "O -0.75 -1.77 1.72", "O -0.30 0.95 2.09", "In 0.60 2.10 -1.45", "In -1.96 1.79 0.76", "O -0.70 -1.44 -2.94", "O -0.86 3.36 -0.16", "O -3.56 1.02 -0.54"]}, {"method": "HSE06", "charge": -1, "stable_for_fermi_levels_eV": null, "net_spin_μB": 0, "structure": "One C lies on a 4-fold site of O, with 1 Sn at 2.09 Å and 3 In at 2.12 to 2.16 Å. One Sn lies on a 6-fold site of In, with 1 C at 2.09 Å and 5 O at 2.13 to 2.17 Å. Those two atoms are 2.09 Å apart.", "energy_eV": {"HSE06": -103.239}, "of_which_Kumagai_Oba_correction_eV": 0.117}], "search": {"charges_tried": [-3, -2, -1, 0, 1, 2, 3, 4, 5, 6, 7, 8], "r2SCAN_relaxations_in_the_small_cell": 679, "r2SCAN_relaxations_in_the_main_cell": 68, "HSE06_relaxations": 37}, "host_crystal": {"lattice": "relaxed in r²SCAN", "primitive_cell_Å": ["5.0785 5.0785 5.0785", "5.0785 -5.0785 -5.0785", "-5.0785 5.0785 -5.0785"], "atoms_Å": ["In 0.0000 0.0000 0.0000", "In 0.0000 5.0785 0.0000", "In 0.0000 0.0000 -5.0785", "In 5.0785 0.0000 0.0000", "In -2.1945 5.0785 -2.5393", "In 7.2731 0.0000 -2.5393", "In 2.1945 0.0000 -2.5393", "In 2.8840 5.0785 -2.5393", "In 2.5393 2.8840 0.0000", "In 2.5393 2.1945 -5.0785", "In 7.6178 2.1945 0.0000", "In -2.5393 2.8840 -5.0785", "In 0.0000 2.5393 -7.2731", "In 5.0785 2.5393 2.1945", "In 5.0785 2.5393 -2.8840", "In 0.0000 2.5393 -2.1945", "O 0.9685 1.4232 -3.7361", "O 4.1100 3.6553 -1.3424", "O -0.9685 3.6553 -3.7361", "O 6.0471 1.4232 -1.3424", "O 0.9685 8.7339 -1.3424", "O 4.1100 -3.6553 -3.7361", "O -0.9685 6.5017 -1.3424", "O 6.0471 -1.4232 -3.7361", "O 1.3424 6.0471 -3.6553", "O 3.7361 -0.9685 -1.4232", "O 1.3424 4.1100 -1.4232", "O 3.7361 0.9685 -3.6553", "O 3.7361 6.0471 3.6553", "O 1.3424 -0.9685 -8.7339", "O 3.7361 4.1100 1.4232", "O 1.3424 0.9685 -6.5017", "O 1.4232 6.4210 0.9685", "O 3.6553 -1.3424 -6.0471", "O 3.6553 6.4210 -0.9685", "O 1.4232 -1.3424 -4.1100", "O 3.6553 3.7361 -4.1100", "O 1.4232 1.3424 -0.9685", "O 1.4232 3.7361 -6.0471", "O 3.6553 1.3424 0.9685"], "static_permittivity_in_r2SCAN_xx_yy_zz": [10.5, 10.5, 10.5], "supercells": {"small": {"atoms": 80, "nearest_image_Å": 10.2}, "main": {"atoms": 160, "nearest_image_Å": 14.4, "matrix": [[-1, 1, 0], [-1, -1, -2], [-1, -2, -1]], "k_point": [-0.02, 0.52, -0.25]}, "large": {"atoms": 320, "nearest_image_Å": 17.6}}}, "notes_on_the_results": {"notes_with_values_in_HSE06_unless_they_name_another_method": ["C_O–Sn_In(+7) has rearranged so that its parts' sites are 4.78 Å apart, against 2.14 Å for the nearest such sites, so its binding and levels aren't those of a plain pair on nearest sites. One on neighbouring sites was 0.21 eV higher.", "C_O–Sn_In(+7) moves, in r²SCAN, by -0.37 eV in the large cell, so its energy isn't converged with the size.", "C_O–Sn_In(+7) has a charge correction of 7.0 eV, so its energy is less sure.", "C_O–Sn_In(+7) fits a point charge poorly, so its correction may be off by 0.3 eV, by a rough estimate.", "C_O–Sn_In(+5) has a charge correction of 3.4 eV, so its energy is less sure.", "C_O–Sn_In(+5) fits a point charge poorly, so its correction may be off by 0.2 eV, by a rough estimate.", "C_O(+6) moves, in r²SCAN, by -0.20 eV in the large cell, so its energy isn't converged with the size.", "C_O(+6) has a charge correction of 5.0 eV, so its energy is less sure.", "C_O(+6) fits a point charge poorly, so its correction may be off by 0.3 eV, by a rough estimate.", "C_O(+4) has a state in which atoms of the host have joined or left their sites, which isn't counted, whether the host or a guest holds the further holes. It would lie under the less positive charges for a Fermi level below 2.35 eV. The state that is given lies 0.23 eV above it.", "In HSE06 the host traps a hole by itself, 0.11 eV from the band's edge, so a further one that a defect holds no more than 0.05 eV deeper isn't counted."]}, "run_times": ["search of many r²SCAN relaxations, four at a time, in the small cell, 16 runs (80 atoms): 448 to 2,358 s each on 16 vCPUs (AMD EPYC).", "r²SCAN relaxation, in the main cell, 72 runs: 64 to 594 s each on 8 vCPUs (AMD EPYC).", "HSE06 band edges, in the primitive cell (40 atoms): 15 s on 32 vCPUs (AMD EPYC).", "r²SCAN band edges, in the primitive cell, 2 runs (40 atoms): 7 to 12 s each on 32 vCPUs (AMD EPYC).", "HSE06 relaxation, in the main cell, 38 runs: 6 to 24 s each on one H100.", "r²SCAN relaxation, in the large cell: 54 s on 32 vCPUs (AMD EPYC).", "r²SCAN relaxation, in the large cell, 6 runs: 6 to 11 s each on one H100.", "PBE0 relaxation, in the main cell, 7 runs: 7 to 12 s each on one H100.", "PBE0 band edges, in the primitive cell (40 atoms): 12 s on 32 vCPUs (AMD EPYC)."]}